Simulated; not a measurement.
{"material": "amorphous Ta₀.₇Si₀.₃O₂.₀₁N₀.₂₂ on GaN", "family": "amorphous insulators on GaN and silicon carbide", "design": {"channel": "GaN", "host": "Ta", "guest": "Si", "share": 0.3, "nitrogen": 0.1}, "what": "one periodic stack of amorphous Ta₀.₇Si₀.₃O₂.₀₁N₀.₂₂ and GaN(0001), with two interfaces", "formula": "Ga120Ta23H18N129O73Si10", "method": "Quenched from the melt with the learned potential PET-MAD, and partly relaxed in r²SCAN with the channel's inner planes held. The barriers use this stack's line-up, HSE06 edges for the channel, and dielectric-dependent PBE0 edges for the vibrating glass. The channel is two mirrored halves, whose backs are capped with hydrogen and face each other across a gap.", "check_against_measurements": {"summary": "Barriers for holes were compared with 18 photoemission values from three groups, mostly of simple oxides on GaN. A change of insulator within one group's values was 0.63 eV off, against 1.03 eV for predicting no change, but among the metal oxides alone it was hardly better than predicting no change. Barriers for electrons failed the same check (1.6 eV off, no better than no change), and oxynitrides, the interface's own dipole and the other properties are unchecked.", "properties": {"barrier for holes": {"bar": "missed, with an error in a change of 0.63 eV, where 0.5 was allowed and predicting no change gives 1.03", "least_change_taken_as_resolved": "0.65 eV"}}, "failed": {"barrier for electrons": "an error in a change of 1.63 eV, against a bar of 0.50 and 1.60 for predicting no change"}}, "known_limit": "Against 12 measured cases on GaN and SiC, ten of this method's conduction edges were within about 0.8 eV, as often high as low. MgO's was about 3 eV too low, and that of an oxide of Al and Ti 1.5 eV too high. So a change in the barrier for electrons between insulators was no better than predicting none.", "caveats": ["By our own rule, a cell is partly crystallised if its cations' strongest Bragg peak is over half a perfect crystal's. Glassy ones have 0.15 to 0.4 of it, and some lie between.", "The hybrid's gaps of these glasses can miss those of real films by about 2 eV either way. Silica's is 9.9 eV against a measured 8.9 (Afanas'ev and Stesmans, 2000), and MgO's barriers on GaN are 2.3 eV for holes and 0.1 for electrons, against a measured 1.2 and 2.8 (Supardan and colleagues, 2019)."], "against_photoemission": "This very pair wasn't compared. In the check's Ta₂O₅ on GaN, the insulator's conduction edge over the channel's valence edge is 0.78 eV above one group's measured value, and the barrier for holes is 0.44 eV above one group's measured value. Nitrogen moves the valence edge, and this design may miss by another amount.", "quench_ps": 13.8, "partly_crystallised": false, "strongest_bragg_peak_of_the_cations": 0.236, "barriers_ev": {"electrons": 1.744, "holes": 0.675}, "r2scan_gap_at_one_k_point_ev": 1.755, "largest_force_left_ev_angstrom": 0.031, "structure_from_learned_potential": {"lattice_angstrom": [[9.567, 5.524, 0.0], [-9.567, 5.524, 0.0], [0.0, 0.0, 45.92]], "sites_fractional": [["Ga", 0.9987, 0.4951, 0.6103], ["Ga", 0.1674, 0.8327, 0.6086], ["Ga", 0.9969, 0.997, 0.6095], ["Ga", 0.1634, 0.3287, 0.6101], ["Ga", 0.3335, 0.6649, 0.6109], ["Ga", 0.3306, 0.1653, 0.6095], ["Ga", 0.4985, 0.4987, 0.6088], ["Ga", 0.6656, 0.8327, 0.6114], ["Ga", 0.4999, 0.9934, 0.6142], ["Ga", 0.6653, 0.3316, 0.6115], ["Ga", 0.8381, 0.6691, 0.6086], ["Ga", 0.8324, 0.1646, 0.6121], ["N", 0.1659, 0.6635, 0.5972], ["N", 0.3375, 0.0002, 0.5978], ["N", 0.1623, 0.1633, 0.596], ["N", 0.3295, 0.4959, 0.5972], ["N", 0.4995, 0.8303, 0.5968], ["N", 0.4992, 0.331, 0.5965], ["N", 0.6687, 0.6683, 0.5967], ["N", 0.8308, 0.9995, 0.5972], ["N", 0.6652, 0.1639, 0.5992], ["N", 0.8332, 0.4987, 0.597], ["N", 0.0007, 0.8341, 0.5953], ["N", 0.9975, 0.3278, 0.5962], ["Ga", 0.1666, 0.6657, 0.5544], ["Ga", 0.3351, 0.0005, 0.5548], ["Ga", 0.1659, 0.1663, 0.5539], ["Ga", 0.3326, 0.4996, 0.5543], ["Ga", 0.5001, 0.8335, 0.5547], ["Ga", 0.5003, 0.333, 0.5542], ["Ga", 0.6672, 0.6679, 0.5542], ["Ga", 0.8327, 0.0002, 0.5546], ["Ga", 0.6663, 0.1659, 0.5555], ["Ga", 0.8332, 0.4994, 0.5544], ["Ga", 0.0, 0.8337, 0.5534], ["Ga", 0.9994, 0.332, 0.5542], ["N", 0.0, 0.5, 0.5405], ["N", 0.1667, 0.8333, 0.5405], ["N", 0.0, 0.0, 0.5405], ["N", 0.1667, 0.3333, 0.5405], ["N", 0.3333, 0.6667, 0.5405], ["N", 0.3333, 0.1667, 0.5405], ["N", 0.5, 0.5, 0.5405], ["N", 0.6667, 0.8333, 0.5405], ["N", 0.5, 0.0, 0.5405], ["N", 0.6667, 0.3333, 0.5405], ["N", 0.8333, 0.6667, 0.5405], ["N", 0.8333, 0.1667, 0.5405], ["Ga", 0.0, 0.5, 0.4979], ["Ga", 0.1667, 0.8333, 0.4979], ["Ga", 0.0, 0.0, 0.4979], ["Ga", 0.1667, 0.3333, 0.4979], ["Ga", 0.3333, 0.6667, 0.4979], ["Ga", 0.3333, 0.1667, 0.4979], ["Ga", 0.5, 0.5, 0.4979], ["Ga", 0.6667, 0.8333, 0.4979], ["Ga", 0.5, 0.0, 0.4979], ["Ga", 0.6667, 0.3333, 0.4979], ["Ga", 0.8333, 0.6667, 0.4979], ["Ga", 0.8333, 0.1667, 0.4979], ["N", 0.1667, 0.6667, 0.484], ["N", 0.3333, 1.0, 0.484], ["N", 0.1667, 0.1667, 0.484], ["N", 0.3333, 0.5, 0.484], ["N", 0.5, 0.8333, 0.484], ["N", 0.5, 0.3333, 0.484], ["N", 0.6667, 0.6667, 0.484], ["N", 0.8333, 1.0, 0.484], ["N", 0.6667, 0.1667, 0.484], ["N", 0.8333, 0.5, 0.484], ["N", 0.0, 0.8333, 0.484], ["N", 1.0, 0.3333, 0.484], ["Ga", 0.1667, 0.6667, 0.4413], ["Ga", 0.3333, 1.0, 0.4413], ["Ga", 0.1667, 0.1667, 0.4413], ["Ga", 0.3333, 0.5, 0.4413], ["Ga", 0.5, 0.8333, 0.4413], ["Ga", 0.5, 0.3333, 0.4413], ["Ga", 0.6667, 0.6667, 0.4413], ["Ga", 0.8333, 1.0, 0.4413], ["Ga", 0.6667, 0.1667, 0.4413], ["Ga", 0.8333, 0.5, 0.4413], ["Ga", 0.0, 0.8333, 0.4413], ["Ga", 1.0, 0.3333, 0.4413], ["N", 0.0, 0.5, 0.4274], ["N", 0.1667, 0.8333, 0.4274], ["N", 0.0, 0.0, 0.4274], ["N", 0.1667, 0.3333, 0.4274], ["N", 0.3333, 0.6667, 0.4274], ["N", 0.3333, 0.1667, 0.4274], ["N", 0.5, 0.5, 0.4274], ["N", 0.6667, 0.8333, 0.4274], ["N", 0.5, 0.0, 0.4274], ["N", 0.6667, 0.3333, 0.4274], ["N", 0.8333, 0.6667, 0.4274], ["N", 0.8333, 0.1667, 0.4274], ["Ga", 0.0, 0.5, 0.3848], ["Ga", 0.1667, 0.8333, 0.3848], ["Ga", 0.0, 0.0, 0.3848], ["Ga", 0.1667, 0.3333, 0.3848], ["Ga", 0.3333, 0.6667, 0.3848], ["Ga", 0.3333, 0.1667, 0.3848], ["Ga", 0.5, 0.5, 0.3848], ["Ga", 0.6667, 0.8333, 0.3848], ["Ga", 0.5, 0.0, 0.3848], ["Ga", 0.6667, 0.3333, 0.3848], ["Ga", 0.8333, 0.6667, 0.3848], ["Ga", 0.8333, 0.1667, 0.3848], ["N", 0.1667, 0.6667, 0.3708], ["N", 0.3333, 1.0, 0.3708], ["N", 0.1667, 0.1667, 0.3708], ["N", 0.3333, 0.5, 0.3708], ["N", 0.5, 0.8333, 0.3708], ["N", 0.5, 0.3333, 0.3708], ["N", 0.6667, 0.6667, 0.3708], ["N", 0.8333, 1.0, 0.3708], ["N", 0.6667, 0.1667, 0.3708], ["N", 0.8333, 0.5, 0.3708], ["N", 0.0, 0.8333, 0.3708], ["N", 1.0, 0.3333, 0.3708], ["H", 0.3333, 1.0, 0.3486], ["H", 0.1667, 0.1667, 0.3486], ["H", 0.3333, 0.5, 0.3486], ["H", 0.5, 0.8333, 0.3486], ["H", 0.6667, 0.6667, 0.3486], ["H", 0.6667, 0.1667, 0.3486], ["H", 0.8333, 0.5, 0.3486], ["H", 0.0, 0.8333, 0.3486], ["H", 1.0, 0.3333, 0.3486], ["Ga", 0.0041, 0.504, 0.0001], ["Ga", 0.1673, 0.8383, 0.0019], ["Ga", 0.9982, 0.0017, 1.0], ["Ga", 0.1687, 0.3373, 0.0034], ["Ga", 0.3339, 0.6708, 0.9995], ["Ga", 0.3366, 0.1694, 0.9987], ["Ga", 0.5022, 0.5042, 0.0022], ["Ga", 0.6646, 0.8376, 0.0013], ["Ga", 0.5015, 0.0032, 0.9989], ["Ga", 0.67, 0.3376, 0.9997], ["Ga", 0.8384, 0.6699, 0.0007], ["Ga", 0.838, 0.1718, 0.9996], ["N", 0.1681, 0.6713, 0.0142], ["N", 0.337, 0.0049, 0.0138], ["N", 0.1675, 0.1662, 0.0138], ["N", 0.3362, 0.5073, 0.0151], ["N", 0.4963, 0.8364, 0.0145], ["N", 0.5032, 0.3359, 0.0142], ["N", 0.671, 0.6717, 0.0134], ["N", 0.8334, 0.0036, 0.0142], ["N", 0.6694, 0.1695, 0.0126], ["N", 0.8369, 0.5023, 0.0142], ["N", 0.9999, 0.8378, 0.0144], ["N", 0.0013, 0.3372, 0.0146], ["Ga", 0.1671, 0.667, 0.0566], ["Ga", 0.3345, 0.0012, 0.0563], ["Ga", 0.1671, 0.1657, 0.0565], ["Ga", 0.334, 0.5018, 0.0572], ["Ga", 0.4987, 0.8336, 0.0566], ["Ga", 0.5004, 0.333, 0.0565], ["Ga", 0.6677, 0.6676, 0.0565], ["Ga", 0.8336, 0.0008, 0.0565], ["Ga", 0.6669, 0.1667, 0.0559], ["Ga", 0.834, 0.5, 0.0565], ["Ga", 0.9998, 0.8341, 0.0568], ["Ga", 0.9995, 0.3337, 0.0569], ["N", 0.0, 0.5, 0.0705], ["N", 0.1667, 0.8333, 0.0705], ["N", 0.0, 0.0, 0.0705], ["N", 0.1667, 0.3333, 0.0705], ["N", 0.3333, 0.6667, 0.0705], ["N", 0.3333, 0.1667, 0.0705], ["N", 0.5, 0.5, 0.0705], ["N", 0.6667, 0.8333, 0.0705], ["N", 0.5, 0.0, 0.0705], ["N", 0.6667, 0.3333, 0.0705], ["N", 0.8333, 0.6667, 0.0705], ["N", 0.8333, 0.1667, 0.0705], ["Ga", 0.0, 0.5, 0.1131], ["Ga", 0.1667, 0.8333, 0.1131], ["Ga", 0.0, 0.0, 0.1131], ["Ga", 0.1667, 0.3333, 0.1131], ["Ga", 0.3333, 0.6667, 0.1131], ["Ga", 0.3333, 0.1667, 0.1131], ["Ga", 0.5, 0.5, 0.1131], ["Ga", 0.6667, 0.8333, 0.1131], ["Ga", 0.5, 0.0, 0.1131], ["Ga", 0.6667, 0.3333, 0.1131], ["Ga", 0.8333, 0.6667, 0.1131], ["Ga", 0.8333, 0.1667, 0.1131], ["N", 0.1667, 0.6667, 0.1271], ["N", 0.3333, 1.0, 0.1271], ["N", 0.1667, 0.1667, 0.1271], ["N", 0.3333, 0.5, 0.1271], ["N", 0.5, 0.8333, 0.1271], ["N", 0.5, 0.3333, 0.1271], ["N", 0.6667, 0.6667, 0.1271], ["N", 0.8333, 1.0, 0.1271], ["N", 0.6667, 0.1667, 0.1271], ["N", 0.8333, 0.5, 0.1271], ["N", 0.0, 0.8333, 0.1271], ["N", 1.0, 0.3333, 0.1271], ["Ga", 0.1667, 0.6667, 0.1697], ["Ga", 0.3333, 1.0, 0.1697], ["Ga", 0.1667, 0.1667, 0.1697], ["Ga", 0.3333, 0.5, 0.1697], ["Ga", 0.5, 0.8333, 0.1697], ["Ga", 0.5, 0.3333, 0.1697], ["Ga", 0.6667, 0.6667, 0.1697], ["Ga", 0.8333, 1.0, 0.1697], ["Ga", 0.6667, 0.1667, 0.1697], ["Ga", 0.8333, 0.5, 0.1697], ["Ga", 0.0, 0.8333, 0.1697], ["Ga", 1.0, 0.3333, 0.1697], ["N", 0.0, 0.5, 0.1836], ["N", 0.1667, 0.8333, 0.1836], ["N", 0.0, 0.0, 0.1836], ["N", 0.1667, 0.3333, 0.1836], ["N", 0.3333, 0.6667, 0.1836], ["N", 0.3333, 0.1667, 0.1836], ["N", 0.5, 0.5, 0.1836], ["N", 0.6667, 0.8333, 0.1836], ["N", 0.5, 0.0, 0.1836], ["N", 0.6667, 0.3333, 0.1836], ["N", 0.8333, 0.6667, 0.1836], ["N", 0.8333, 0.1667, 0.1836], ["Ga", 0.0, 0.5, 0.2262], ["Ga", 0.1667, 0.8333, 0.2262], ["Ga", 0.0, 0.0, 0.2262], ["Ga", 0.1667, 0.3333, 0.2262], ["Ga", 0.3333, 0.6667, 0.2262], ["Ga", 0.3333, 0.1667, 0.2262], ["Ga", 0.5, 0.5, 0.2262], ["Ga", 0.6667, 0.8333, 0.2262], ["Ga", 0.5, 0.0, 0.2262], ["Ga", 0.6667, 0.3333, 0.2262], ["Ga", 0.8333, 0.6667, 0.2262], ["Ga", 0.8333, 0.1667, 0.2262], ["N", 0.1667, 0.6667, 0.2402], ["N", 0.3333, 1.0, 0.2402], ["N", 0.1667, 0.1667, 0.2402], ["N", 0.3333, 0.5, 0.2402], ["N", 0.5, 0.8333, 0.2402], ["N", 0.5, 0.3333, 0.2402], ["N", 0.6667, 0.6667, 0.2402], ["N", 0.8333, 1.0, 0.2402], ["N", 0.6667, 0.1667, 0.2402], ["N", 0.8333, 0.5, 0.2402], ["N", 0.0, 0.8333, 0.2402], ["N", 1.0, 0.3333, 0.2402], ["H", 0.3333, 1.0, 0.2624], ["H", 0.1667, 0.1667, 0.2624], ["H", 0.3333, 0.5, 0.2624], ["H", 0.5, 0.8333, 0.2624], ["H", 0.6667, 0.6667, 0.2624], ["H", 0.6667, 0.1667, 0.2624], ["H", 0.8333, 0.5, 0.2624], ["H", 0.0, 0.8333, 0.2624], ["H", 1.0, 0.3333, 0.2624], ["O", 0.0598, 0.9638, 0.8568], ["O", 0.331, 0.8186, 0.7012], ["O", 0.2651, 0.4424, 0.7433], ["O", 0.6654, 0.3558, 0.6515], ["Ta", 0.5548, 0.8778, 0.9287], ["O", 0.1545, 0.0099, 0.6927], ["O", 0.9542, 0.2628, 0.878], ["O", 0.0666, 0.5192, 0.8534], ["Ta", 0.9215, 0.0901, 0.9328], ["Ta", 0.4629, 0.8013, 0.6782], ["Ta", 0.4164, 0.087, 0.9287], ["O", 0.3582, 0.4176, 0.9038], ["O", 0.0619, 0.7415, 0.7042], ["Si", 0.3806, 0.9194, 0.8693], ["Ta", 0.3481, 0.5196, 0.8217], ["O", 0.6787, 0.3185, 0.7701], ["N", 0.4805, 0.6625, 0.705], ["N", 0.2164, 0.0018, 0.9117], ["Ta", 0.829, 0.9793, 0.6794], ["O", 0.4507, 0.699, 0.8041], ["O", 0.2175, 0.3675, 0.8511], ["O", 0.7337, 0.0088, 0.9157], ["O", 0.5568, 0.2771, 0.8215], ["O", 0.4817, 0.4916, 0.9624], ["Ta", 0.1883, 0.1845, 0.6781], ["O", 0.5358, 0.2371, 0.907], ["O", 0.5609, 0.4277, 0.8672], ["O", 0.5227, 0.7148, 0.9102], ["O", 0.5009, 0.0153, 0.9577], ["O", 0.8769, 0.186, 0.9599], ["O", 0.8668, 0.6621, 0.9608], ["O", 0.0013, 0.5854, 0.8024], ["Ta", 0.5753, 0.4033, 0.7882], ["O", 0.8611, 0.1711, 0.6544], ["O", 0.3294, 0.3247, 0.6994], ["N", 0.8793, 0.6842, 0.7588], ["O", 0.1316, 0.3091, 0.652], ["N", 0.358, 0.1917, 0.957], ["N", 0.5663, 0.5321, 0.7566], ["Ta", 0.4403, 0.4975, 0.7225], ["O", 0.5238, 0.8819, 0.759], ["O", 0.6683, 0.9498, 0.7043], ["Si", 0.1709, 0.5972, 0.9406], ["Si", 0.2629, 0.9886, 0.7764], ["N", 0.6537, 0.5344, 0.7052], ["O", 0.0315, 0.517, 0.96], ["O", 0.1719, 0.5086, 0.9121], ["Ta", 0.4916, 0.8915, 0.8017], ["O", 0.725, 0.5469, 0.8053], ["O", 0.1641, 0.6433, 0.7409], ["O", 0.3536, 0.6702, 0.6507], ["Ta", 0.786, 0.2361, 0.7797], ["O", 0.9668, 0.9949, 0.9592], ["O", 0.817, 0.0462, 0.8469], ["Ta", 0.3357, 0.3467, 0.9433], ["O", 0.7055, 0.2142, 0.8637], ["O", 0.2963, 0.1834, 0.6477], ["O", 0.8934, 0.5126, 0.9029], ["O", 0.5024, 0.9577, 0.653], ["Ta", 0.1478, 0.3628, 0.8874], ["O", 0.6288, 0.8516, 0.9634], ["Si", 0.0298, 0.4706, 0.8181], ["Ta", 0.6727, 0.5177, 0.6658], ["O", 0.0277, 0.3776, 0.6987], ["O", 0.9779, 0.9781, 0.6502], ["O", 0.7647, 0.1056, 0.7497], ["O", 0.4659, 0.8884, 0.8445], ["O", 0.9971, 0.1276, 0.6952], ["O", 0.6812, 0.8582, 0.6519], ["O", 0.4405, 0.5991, 0.8572], ["Ta", 0.555, 0.5837, 0.8858], ["O", 0.4185, 0.4162, 0.8062], ["O", 0.3975, 0.0739, 0.8609], ["O", 0.1755, 0.4887, 0.8057], ["O", 0.2415, 0.9177, 0.7437], ["N", 0.8915, 0.3027, 0.8197], ["O", 0.1667, 0.8697, 0.9627], ["Ta", 0.935, 0.7163, 0.7985], ["O", 0.1049, 0.8876, 0.7917], ["O", 0.74, 0.8503, 0.7486], ["O", 0.6979, 0.3621, 0.9596], ["O", 0.7202, 0.7432, 0.8696], ["Si", 0.839, 0.2056, 0.851], ["O", 0.9894, 0.4519, 0.6488], ["Ta", 0.5569, 0.2532, 0.8607], ["O", 0.2143, 0.804, 0.8667], ["Si", 0.0696, 0.9559, 0.8919], ["O", 0.9962, 0.7893, 0.9056], ["O", 0.1097, 0.2207, 0.916], ["O", 0.8466, 0.6733, 0.6509], ["Si", 0.9978, 0.3278, 0.6648], ["O", 0.3459, 0.9203, 0.7947], ["Ta", 0.1026, 0.4521, 0.7363], ["Ta", 0.0223, 0.8373, 0.6757], ["O", 0.6563, 0.5499, 0.9174], ["O", 0.522, 0.5168, 0.6484], ["Si", 0.2042, 0.7866, 0.7236], ["O", 0.3478, 0.1528, 0.7761], ["N", 0.4365, 0.9356, 0.9049], ["O", 0.9353, 0.6792, 0.8483], ["O", 0.1562, 0.7132, 0.9204], ["Si", 0.6678, 0.9431, 0.7414], ["Ta", 0.8607, 0.9029, 0.8514], ["Ta", 0.0333, 0.6478, 0.875], ["O", 0.1931, 0.3477, 0.9639], ["Si", 0.1314, 0.8415, 0.9294], ["O", 0.8547, 0.8348, 0.8151], ["Ta", 0.7398, 0.6834, 0.7369], ["Ta", 0.7849, 0.5148, 0.9349], ["N", 0.9673, 0.3599, 0.7632], ["O", 0.8511, 0.8331, 0.6974], ["O", 0.3172, 0.6767, 0.9584], ["O", 0.1364, 0.8326, 0.6475], ["O", 0.9363, 0.9792, 0.8979], ["O", 0.6599, 0.0641, 0.8025]]}, "structure_after_r2scan": {"lattice_angstrom": [[9.567, 5.524, 0.0], [-9.567, 5.524, 0.0], [0.0, 0.0, 45.92]], "sites_fractional": [["Ga", 0.9991, 0.4946, 0.6104], ["Ga", 0.1676, 0.8323, 0.6093], ["Ga", 0.9978, 0.9968, 0.6101], ["Ga", 0.1638, 0.3282, 0.6103], ["Ga", 0.3341, 0.6645, 0.6113], ["Ga", 0.331, 0.1646, 0.6097], ["Ga", 0.4989, 0.4981, 0.6091], ["Ga", 0.6665, 0.8323, 0.6114], ["Ga", 0.5005, 0.9925, 0.6146], ["Ga", 0.6654, 0.3304, 0.6117], ["Ga", 0.8388, 0.6688, 0.609], ["Ga", 0.8332, 0.1644, 0.6123], ["N", 0.1665, 0.6634, 0.5974], ["N", 0.3377, 0.9993, 0.598], ["N", 0.1626, 0.1631, 0.596], ["N", 0.3301, 0.4956, 0.5973], ["N", 0.5003, 0.8297, 0.5969], ["N", 0.4994, 0.3305, 0.5965], ["N", 0.6695, 0.6677, 0.5968], ["N", 0.8322, 0.9995, 0.5972], ["N", 0.6656, 0.163, 0.5992], ["N", 0.8336, 0.4982, 0.597], ["N", 0.0012, 0.8339, 0.5956], ["N", 0.9981, 0.3274, 0.5962], ["Ga", 0.1668, 0.6659, 0.5547], ["Ga", 0.3351, 0.0002, 0.555], ["Ga", 0.1659, 0.1664, 0.554], ["Ga", 0.3325, 0.4995, 0.5545], ["Ga", 0.5002, 0.8334, 0.5549], ["Ga", 0.5003, 0.3329, 0.5543], ["Ga", 0.6673, 0.6678, 0.5544], ["Ga", 0.8331, 0.0003, 0.5547], ["Ga", 0.6663, 0.1656, 0.5557], ["Ga", 0.8332, 0.4995, 0.5545], ["Ga", 0.0001, 0.8337, 0.5537], ["Ga", 0.9994, 0.332, 0.5543], ["N", 0.0, 0.5, 0.5405], ["N", 0.1667, 0.8333, 0.5405], ["N", 0.0, 0.0, 0.5405], ["N", 0.1667, 0.3333, 0.5405], ["N", 0.3333, 0.6667, 0.5405], ["N", 0.3333, 0.1667, 0.5405], ["N", 0.5, 0.5, 0.5405], ["N", 0.6667, 0.8333, 0.5405], ["N", 0.5, 0.0, 0.5405], ["N", 0.6667, 0.3333, 0.5405], ["N", 0.8333, 0.6667, 0.5405], ["N", 0.8333, 0.1667, 0.5405], ["Ga", 0.0, 0.5, 0.4979], ["Ga", 0.1667, 0.8333, 0.4979], ["Ga", 0.0, 0.0, 0.4979], ["Ga", 0.1667, 0.3333, 0.4979], ["Ga", 0.3333, 0.6667, 0.4979], ["Ga", 0.3333, 0.1667, 0.4979], ["Ga", 0.5, 0.5, 0.4979], ["Ga", 0.6667, 0.8333, 0.4979], ["Ga", 0.5, 0.0, 0.4979], ["Ga", 0.6667, 0.3333, 0.4979], ["Ga", 0.8333, 0.6667, 0.4979], ["Ga", 0.8333, 0.1667, 0.4979], ["N", 0.1667, 0.6667, 0.484], ["N", 0.3333, 1.0, 0.484], ["N", 0.1667, 0.1667, 0.484], ["N", 0.3333, 0.5, 0.484], ["N", 0.5, 0.8333, 0.484], ["N", 0.5, 0.3333, 0.484], ["N", 0.6667, 0.6667, 0.484], ["N", 0.8333, 1.0, 0.484], ["N", 0.6667, 0.1667, 0.484], ["N", 0.8333, 0.5, 0.484], ["N", 0.0, 0.8333, 0.484], ["N", 1.0, 0.3333, 0.484], ["Ga", 0.1667, 0.6667, 0.4413], ["Ga", 0.3333, 1.0, 0.4413], ["Ga", 0.1667, 0.1667, 0.4413], ["Ga", 0.3333, 0.5, 0.4413], ["Ga", 0.5, 0.8333, 0.4413], ["Ga", 0.5, 0.3333, 0.4413], ["Ga", 0.6667, 0.6667, 0.4413], ["Ga", 0.8333, 1.0, 0.4413], ["Ga", 0.6667, 0.1667, 0.4413], ["Ga", 0.8333, 0.5, 0.4413], ["Ga", 0.0, 0.8333, 0.4413], ["Ga", 1.0, 0.3333, 0.4413], ["N", 0.0, 0.5, 0.4274], ["N", 0.1667, 0.8333, 0.4274], ["N", 0.0, 0.0, 0.4274], ["N", 0.1667, 0.3333, 0.4274], ["N", 0.3333, 0.6667, 0.4274], ["N", 0.3333, 0.1667, 0.4274], ["N", 0.5, 0.5, 0.4274], ["N", 0.6667, 0.8333, 0.4274], ["N", 0.5, 0.0, 0.4274], ["N", 0.6667, 0.3333, 0.4274], ["N", 0.8333, 0.6667, 0.4274], ["N", 0.8333, 0.1667, 0.4274], ["Ga", 0.0, 0.5, 0.3848], ["Ga", 0.1667, 0.8333, 0.3848], ["Ga", 0.0, 0.0, 0.3848], ["Ga", 0.1667, 0.3333, 0.3848], ["Ga", 0.3333, 0.6667, 0.3848], ["Ga", 0.3333, 0.1667, 0.3848], ["Ga", 0.5, 0.5, 0.3848], ["Ga", 0.6667, 0.8333, 0.3848], ["Ga", 0.5, 0.0, 0.3848], ["Ga", 0.6667, 0.3333, 0.3848], ["Ga", 0.8333, 0.6667, 0.3848], ["Ga", 0.8333, 0.1667, 0.3848], ["N", 0.1667, 0.6667, 0.3708], ["N", 0.3333, 1.0, 0.3708], ["N", 0.1667, 0.1667, 0.3708], ["N", 0.3333, 0.5, 0.3708], ["N", 0.5, 0.8333, 0.3708], ["N", 0.5, 0.3333, 0.3708], ["N", 0.6667, 0.6667, 0.3708], ["N", 0.8333, 1.0, 0.3708], ["N", 0.6667, 0.1667, 0.3708], ["N", 0.8333, 0.5, 0.3708], ["N", 0.0, 0.8333, 0.3708], ["N", 1.0, 0.3333, 0.3708], ["H", 0.3333, 1.0, 0.3486], ["H", 0.1667, 0.1667, 0.3486], ["H", 0.3333, 0.5, 0.3486], ["H", 0.5, 0.8333, 0.3486], ["H", 0.6667, 0.6667, 0.3486], ["H", 0.6667, 0.1667, 0.3486], ["H", 0.8333, 0.5, 0.3486], ["H", 0.0, 0.8333, 0.3486], ["H", 1.0, 0.3333, 0.3486], ["Ga", 0.0034, 0.5029, 0.0002], ["Ga", 0.1666, 0.8376, 0.0017], ["Ga", 0.9968, 0.0007, 0.9995], ["Ga", 0.168, 0.336, 0.0032], ["Ga", 0.3325, 0.6696, 0.9994], ["Ga", 0.3353, 0.1685, 0.9984], ["Ga", 0.5, 0.5025, 0.0017], ["Ga", 0.6631, 0.8363, 0.001], ["Ga", 0.5002, 0.0019, 0.9988], ["Ga", 0.6691, 0.3368, 0.9998], ["Ga", 0.8377, 0.6688, 0.0003], ["Ga", 0.8376, 0.171, 0.9991], ["N", 0.1673, 0.6708, 0.0142], ["N", 0.3361, 0.0043, 0.0138], ["N", 0.1663, 0.1649, 0.0138], ["N", 0.335, 0.5063, 0.0151], ["N", 0.4951, 0.8353, 0.0145], ["N", 0.5022, 0.3352, 0.0141], ["N", 0.6697, 0.6701, 0.0132], ["N", 0.8323, 0.0025, 0.014], ["N", 0.6687, 0.1686, 0.0125], ["N", 0.8364, 0.5016, 0.0142], ["N", 0.999, 0.837, 0.0143], ["N", 0.0007, 0.3362, 0.0146], ["Ga", 0.167, 0.667, 0.0565], ["Ga", 0.3345, 0.0013, 0.0562], ["Ga", 0.1668, 0.1655, 0.0563], ["Ga", 0.3338, 0.5017, 0.057], ["Ga", 0.4985, 0.8336, 0.0565], ["Ga", 0.5002, 0.333, 0.0564], ["Ga", 0.6674, 0.6673, 0.0563], ["Ga", 0.8336, 0.0008, 0.0563], ["Ga", 0.6669, 0.1667, 0.0557], ["Ga", 0.8338, 0.5, 0.0565], ["Ga", 0.9996, 0.834, 0.0566], ["Ga", 0.9994, 0.3336, 0.0568], ["N", 0.0, 0.5, 0.0705], ["N", 0.1667, 0.8333, 0.0705], ["N", 0.0, 0.0, 0.0705], ["N", 0.1667, 0.3333, 0.0705], ["N", 0.3333, 0.6667, 0.0705], ["N", 0.3333, 0.1667, 0.0705], ["N", 0.5, 0.5, 0.0705], ["N", 0.6667, 0.8333, 0.0705], ["N", 0.5, 0.0, 0.0705], ["N", 0.6667, 0.3333, 0.0705], ["N", 0.8333, 0.6667, 0.0705], ["N", 0.8333, 0.1667, 0.0705], ["Ga", 0.0, 0.5, 0.1131], ["Ga", 0.1667, 0.8333, 0.1131], ["Ga", 0.0, 0.0, 0.1131], ["Ga", 0.1667, 0.3333, 0.1131], ["Ga", 0.3333, 0.6667, 0.1131], ["Ga", 0.3333, 0.1667, 0.1131], ["Ga", 0.5, 0.5, 0.1131], ["Ga", 0.6667, 0.8333, 0.1131], ["Ga", 0.5, 0.0, 0.1131], ["Ga", 0.6667, 0.3333, 0.1131], ["Ga", 0.8333, 0.6667, 0.1131], ["Ga", 0.8333, 0.1667, 0.1131], ["N", 0.1667, 0.6667, 0.1271], ["N", 0.3333, 1.0, 0.1271], ["N", 0.1667, 0.1667, 0.1271], ["N", 0.3333, 0.5, 0.1271], ["N", 0.5, 0.8333, 0.1271], ["N", 0.5, 0.3333, 0.1271], ["N", 0.6667, 0.6667, 0.1271], ["N", 0.8333, 1.0, 0.1271], ["N", 0.6667, 0.1667, 0.1271], ["N", 0.8333, 0.5, 0.1271], ["N", 0.0, 0.8333, 0.1271], ["N", 1.0, 0.3333, 0.1271], ["Ga", 0.1667, 0.6667, 0.1697], ["Ga", 0.3333, 1.0, 0.1697], ["Ga", 0.1667, 0.1667, 0.1697], ["Ga", 0.3333, 0.5, 0.1697], ["Ga", 0.5, 0.8333, 0.1697], ["Ga", 0.5, 0.3333, 0.1697], ["Ga", 0.6667, 0.6667, 0.1697], ["Ga", 0.8333, 1.0, 0.1697], ["Ga", 0.6667, 0.1667, 0.1697], ["Ga", 0.8333, 0.5, 0.1697], ["Ga", 0.0, 0.8333, 0.1697], ["Ga", 1.0, 0.3333, 0.1697], ["N", 0.0, 0.5, 0.1836], ["N", 0.1667, 0.8333, 0.1836], ["N", 0.0, 0.0, 0.1836], ["N", 0.1667, 0.3333, 0.1836], ["N", 0.3333, 0.6667, 0.1836], ["N", 0.3333, 0.1667, 0.1836], ["N", 0.5, 0.5, 0.1836], ["N", 0.6667, 0.8333, 0.1836], ["N", 0.5, 0.0, 0.1836], ["N", 0.6667, 0.3333, 0.1836], ["N", 0.8333, 0.6667, 0.1836], ["N", 0.8333, 0.1667, 0.1836], ["Ga", 0.0, 0.5, 0.2262], ["Ga", 0.1667, 0.8333, 0.2262], ["Ga", 0.0, 0.0, 0.2262], ["Ga", 0.1667, 0.3333, 0.2262], ["Ga", 0.3333, 0.6667, 0.2262], ["Ga", 0.3333, 0.1667, 0.2262], ["Ga", 0.5, 0.5, 0.2262], ["Ga", 0.6667, 0.8333, 0.2262], ["Ga", 0.5, 0.0, 0.2262], ["Ga", 0.6667, 0.3333, 0.2262], ["Ga", 0.8333, 0.6667, 0.2262], ["Ga", 0.8333, 0.1667, 0.2262], ["N", 0.1667, 0.6667, 0.2402], ["N", 0.3333, 1.0, 0.2402], ["N", 0.1667, 0.1667, 0.2402], ["N", 0.3333, 0.5, 0.2402], ["N", 0.5, 0.8333, 0.2402], ["N", 0.5, 0.3333, 0.2402], ["N", 0.6667, 0.6667, 0.2402], ["N", 0.8333, 1.0, 0.2402], ["N", 0.6667, 0.1667, 0.2402], ["N", 0.8333, 0.5, 0.2402], ["N", 0.0, 0.8333, 0.2402], ["N", 1.0, 0.3333, 0.2402], ["H", 0.3333, 1.0, 0.2624], ["H", 0.1667, 0.1667, 0.2624], ["H", 0.3333, 0.5, 0.2624], ["H", 0.5, 0.8333, 0.2624], ["H", 0.6667, 0.6667, 0.2624], ["H", 0.6667, 0.1667, 0.2624], ["H", 0.8333, 0.5, 0.2624], ["H", 0.0, 0.8333, 0.2624], ["H", 1.0, 0.3333, 0.2624], ["O", 0.0561, 0.9558, 0.8567], ["O", 0.3315, 0.8157, 0.7016], ["O", 0.2603, 0.4333, 0.7436], ["O", 0.6655, 0.3515, 0.6516], ["Ta", 0.5511, 0.8701, 0.9284], ["O", 0.1529, 0.006, 0.6938], ["O", 0.95, 0.2535, 0.8784], ["O", 0.0627, 0.5105, 0.8538], ["Ta", 0.9187, 0.0863, 0.9322], ["Ta", 0.4627, 0.7985, 0.6787], ["Ta", 0.4123, 0.0804, 0.9287], ["O", 0.3565, 0.4137, 0.9031], ["O", 0.063, 0.7384, 0.7048], ["Si", 0.3771, 0.9117, 0.8693], ["Ta", 0.346, 0.5131, 0.8207], ["O", 0.6712, 0.3029, 0.7693], ["N", 0.4777, 0.6561, 0.705], ["N", 0.2127, 0.996, 0.9118], ["Ta", 0.8267, 0.9768, 0.6798], ["O", 0.4524, 0.6933, 0.8035], ["O", 0.2143, 0.3619, 0.8507], ["O", 0.7303, 0.0025, 0.9155], ["O", 0.5545, 0.268, 0.8219], ["O", 0.4731, 0.4851, 0.9621], ["Ta", 0.1844, 0.1776, 0.6779], ["O", 0.5315, 0.2315, 0.9072], ["O", 0.5623, 0.4219, 0.8675], ["O", 0.5202, 0.709, 0.9096], ["O", 0.4951, 0.0087, 0.9578], ["O", 0.8743, 0.1816, 0.9595], ["O", 0.8655, 0.6595, 0.9606], ["O", 0.9948, 0.5761, 0.8028], ["Ta", 0.5658, 0.3842, 0.7879], ["O", 0.8608, 0.1707, 0.6544], ["O", 0.3246, 0.3152, 0.6996], ["N", 0.875, 0.6789, 0.7585], ["O", 0.1317, 0.3073, 0.6519], ["N", 0.3539, 0.1876, 0.9569], ["N", 0.5609, 0.5215, 0.756], ["Ta", 0.4343, 0.4887, 0.7226], ["O", 0.5174, 0.8778, 0.7586], ["O", 0.6643, 0.9443, 0.7044], ["Si", 0.1668, 0.5913, 0.9405], ["Si", 0.2608, 0.9819, 0.7774], ["N", 0.6538, 0.5288, 0.7046], ["O", 0.0276, 0.5121, 0.9602], ["O", 0.1685, 0.5017, 0.9125], ["Ta", 0.4889, 0.8845, 0.8019], ["O", 0.7175, 0.5313, 0.8038], ["O", 0.1653, 0.6407, 0.7417], ["O", 0.3536, 0.6685, 0.6509], ["Ta", 0.7847, 0.2286, 0.7794], ["O", 0.9642, 0.9919, 0.9589], ["O", 0.8134, 0.0374, 0.8467], ["Ta", 0.329, 0.3401, 0.9426], ["O", 0.7022, 0.2043, 0.8639], ["O", 0.2945, 0.1772, 0.6478], ["O", 0.889, 0.5061, 0.9028], ["O", 0.5039, 0.955, 0.6532], ["Ta", 0.145, 0.3583, 0.8868], ["O", 0.6255, 0.8449, 0.9631], ["Si", 0.0261, 0.4631, 0.8184], ["Ta", 0.6737, 0.5151, 0.6655], ["O", 0.0281, 0.3759, 0.6986], ["O", 0.9826, 0.9806, 0.6508], ["O", 0.7649, 0.0972, 0.7499], ["O", 0.4626, 0.8792, 0.8448], ["O", 0.9952, 0.1256, 0.6952], ["O", 0.6843, 0.8574, 0.6516], ["O", 0.4393, 0.591, 0.8563], ["Ta", 0.5518, 0.5752, 0.8854], ["O", 0.4125, 0.4062, 0.8054], ["O", 0.3939, 0.0662, 0.861], ["O", 0.173, 0.4854, 0.8055], ["O", 0.2432, 0.9145, 0.7444], ["N", 0.8902, 0.2942, 0.8197], ["O", 0.1651, 0.8663, 0.9626], ["Ta", 0.9294, 0.7074, 0.7981], ["O", 0.1009, 0.8791, 0.7918], ["O", 0.7314, 0.8402, 0.7486], ["O", 0.6942, 0.3589, 0.9597], ["O", 0.7186, 0.7359, 0.87], ["Si", 0.8364, 0.1966, 0.8509], ["O", 0.9909, 0.4513, 0.6487], ["Ta", 0.555, 0.2446, 0.8612], ["O", 0.2108, 0.7956, 0.8668], ["Si", 0.0666, 0.9508, 0.8918], ["O", 0.9923, 0.7839, 0.9055], ["O", 0.1108, 0.2168, 0.9155], ["O", 0.8483, 0.6732, 0.651], ["Si", 0.9984, 0.3267, 0.6649], ["O", 0.3417, 0.9123, 0.7957], ["Ta", 0.102, 0.4495, 0.7363], ["Ta", 0.0226, 0.834, 0.6765], ["O", 0.6518, 0.5447, 0.9182], ["O", 0.5231, 0.5164, 0.6485], ["Si", 0.2051, 0.7833, 0.7244], ["O", 0.3488, 0.1471, 0.7777], ["N", 0.4325, 0.9291, 0.905], ["O", 0.9294, 0.6707, 0.8485], ["O", 0.1506, 0.7066, 0.9206], ["Si", 0.6625, 0.9356, 0.7417], ["Ta", 0.8573, 0.8941, 0.8511], ["Ta", 0.0288, 0.6403, 0.875], ["O", 0.1876, 0.3411, 0.9638], ["Si", 0.1267, 0.8357, 0.9294], ["O", 0.848, 0.8224, 0.8148], ["Ta", 0.7317, 0.6734, 0.7371], ["Ta", 0.7824, 0.5109, 0.9349], ["N", 0.9629, 0.3567, 0.7627], ["O", 0.8519, 0.8329, 0.6971], ["O", 0.3128, 0.6712, 0.9585], ["O", 0.1377, 0.8316, 0.6481], ["O", 0.9339, 0.9746, 0.8978], ["O", 0.6575, 0.055, 0.8026]]}, "definitions": "The barrier for holes is the channel's valence edge less the insulator's, and that for electrons is the insulator's conduction edge less the channel's. By our own rule, the glass's valence edge passes over one filled level for every 20 anions, which in oxides usually puts it 0.2 to 0.7 eV under the highest, and with nitrogen can put it further. Its conduction edge passes over up to as many empty levels that are spread over fewer than ten atoms.", "run_times": ["r²SCAN and HSE06 on the channel's crystal (4 atoms): 11 s on 16 vCPUs (Intel Xeon).", "melt, quench and vibrations of the glass with PET-MAD, 6 runs (107 atoms): 1,890 to 1,976 s each on 4 vCPUs (AMD EPYC).", "r²SCAN relaxation of the glass in the DFT code, 6 runs (107 atoms): 198 to 569 s each on 16 vCPUs (Intel Xeon).", "levels of the glass in the DFT code, once with HSE06 and twice with dielectric-dependent PBE0, 6 runs (107 atoms): 287 to 673 s each on 16 vCPUs (Intel Xeon).", "melt and quench of the insulator on the channel with PET-MAD, 10 runs (283 atoms): 1,094 to 1,608 s each on 16 vCPUs (AMD EPYC).", "r²SCAN relaxation of the stack in the DFT code, 10 runs (373 atoms): 420 to 761 s each on 16 vCPUs (Intel Xeon)."]}